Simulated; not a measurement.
{"formula": "Hg2TeI", "space_group": "Ima2", "property": "electric field gradients and quadrupole couplings", "method": {"name": "r²SCAN+rVV10", "program": "dft", "known_error": "These runs use's own PAW data, which differ from the ground state's."}, "notes": ["The gradients are for atoms at rest. Vzz is the tensor's principal value of largest size. A coupling is the size of eQVzz/h, for the isotope's tabulated quadrupole moment Q (Stone, IAEA, INDC(NDS)-0833, 2021). A site's number counts its element's sites in the structure's order.", "Spin–orbit coupling is left out, which can move the gradients at and beside Hg, Te and I. In our tests it moved some heavy elements' by next to nothing, and Bi's in Bi₂Se₃ by over half."], "caution": "Some of these results are doubtful; see the notes after them.", "values": {"sites": {"Hg1": {"Vzz_1e21_V_per_m2": -48.4, "asymmetry": 0.13, "Vzz_axis": "towards a neighbouring Te", "isotope": "201Hg", "quadrupole_coupling_size_MHz": 453, "highest_NQR_line_MHz": 227}, "Hg2": {"Vzz_1e21_V_per_m2": -24.2, "asymmetry": 0.49, "Vzz_axis": "towards a neighbouring Te", "isotope": "201Hg", "quadrupole_coupling_size_MHz": 226, "highest_NQR_line_MHz": 118}, "Te": {"Vzz_1e21_V_per_m2": null}, "I": {"Vzz_1e21_V_per_m2": 13.9, "asymmetry": 0.99, "isotope": "127I", "quadrupole_coupling_size_MHz": 232, "highest_NQR_line_MHz": 61.4}}}, "structure": {"cell": {"a": 7.046, "b": 6.917, "c": 11.458}, "sites": [["Hg", "4a", 0, 0, 0], ["Hg", "4b", 0.25, 0.1817, 0.2842], ["Te", "4b", 0.25, 0.2098, 0.5392], ["I", "4b", 0.25, 0.7088, 0.2944]], "relaxed_in": "r²SCAN+rVV10", "starting_structure": "a calculated one from the Alexandria database"}, "ground_state": {"method": "r²SCAN+rVV10", "program": "dft", "energy_above_hull_meV_per_atom": 94, "magnetic_order": "none"}, "notes_on_the_results": {"notes": ["In 10²¹ V/m², Vzz comes out as +2.92 (asymmetry 0.69) at Te. That isn't given as a value, since it changes much with the k-points.", "At I, a coarser mesh of k-points may change the gradient by up to a quarter, or by 0.04 × 10²¹ V/m² where it is small.", "We haven't compared a gradient at Hg1 and Hg2 with measurement, so the known error doesn't cover it.", "Where the asymmetry is near 1, Vzz's sign and axis say little."]}, "run_times": {"this_property": ["r²SCAN+rVV10 single point with electric field gradients (8 atoms, 1,440 k-points): 4.4 min on 4 vCPUs (Intel Xeon).", "r²SCAN+rVV10 single point with electric field gradients on a coarser k-mesh as a check (8 atoms, 9×9×9 k-mesh): 3.0 min on 4 vCPUs (Intel Xeon).", "Together these used 30 vCPU-minutes."]}}